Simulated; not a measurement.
{"material": "amorphous Hf₀.₉Ca₀.₁O₁.₉ on 4H-SiC", "family": "amorphous insulators on GaN and silicon carbide", "design": {"channel": "4H-SiC", "host": "Hf", "guest": "Ca", "share": 0.1, "nitrogen": 0}, "what": "one cell of amorphous Hf₀.₉Ca₀.₁O₁.₉", "formula": "Ca3Hf31O65", "method": "Quenched from the melt with the learned potential PET-MAD, which also gave the vibrations, and relaxed with its cell in r²SCAN (our DFT code). The gap with vibrations is from one snapshot, so its difference from the gap at rest is noisy. A gap is at Γ. It passes over one filled level for every 20 anions, and up to as many empty ones that are spread over fewer than ten atoms. The optical permittivity is from r²SCAN in VASP.", "check_against_measurements": {"summary": "Barriers for holes were compared with 18 photoemission values from three groups, mostly of simple oxides on GaN. A change of insulator within one group's values was 0.63 eV off, against 1.03 eV for predicting no change, but among the metal oxides alone it was hardly better than predicting no change. Barriers for electrons failed the same check (1.6 eV off, no better than no change), and oxynitrides, the interface's own dipole and the other properties are unchecked.", "properties": {"barrier for holes": {"bar": "missed, with an error in a change of 0.63 eV, where 0.5 was allowed and predicting no change gives 1.03", "least_change_taken_as_resolved": "0.65 eV"}}, "failed": {"barrier for electrons": "an error in a change of 1.63 eV, against a bar of 0.50 and 1.60 for predicting no change"}}, "known_limit": "Against 12 measured cases on GaN and SiC, ten of this method's conduction edges were within about 0.8 eV, as often high as low. MgO's was about 3 eV too low, and that of an oxide of Al and Ti 1.5 eV too high. So a change in the barrier for electrons between insulators was no better than predicting none.", "caveats": ["By our own rule, a cell is partly crystallised if its cations' strongest Bragg peak is over half a perfect crystal's. Glassy ones have 0.15 to 0.4 of it, and some lie between.", "The hybrid's gaps of these glasses can miss those of real films by about 2 eV either way. Silica's is 9.9 eV against a measured 8.9 (Afanas'ev and Stesmans, 2000), and MgO's barriers on GaN are 2.3 eV for holes and 0.1 for electrons, against a measured 1.2 and 2.8 (Supardan and colleagues, 2019)."], "quench_ps": 13.8, "partly_crystallised": false, "density_g_cm3": 8.532, "optical_permittivity_zz": 3.997, "gap_ev": {"r2scan": 4.625, "hse06": 5.726, "dielectric_dependent_pbe0": 6.489, "dielectric_dependent_pbe0_with_vibrations": 6.151}, "cations": {"Ca": {"anions_around": 7.0, "median_bond_angstrom": 2.419}, "Hf": {"anions_around": 6.29, "median_bond_angstrom": 2.1}}, "largest_force_left_ev_angstrom": 0.031, "structure_from_learned_potential": {"lattice_angstrom": [[10.965, 0.0, 0.0], [0.0, 10.965, 0.0], [0.0, 0.0, 10.965]], "sites_fractional": [["O", 0.4775, 0.4072, 0.4626], ["O", 0.8632, 0.6086, 0.8746], ["O", 0.8795, 0.2796, 0.8981], ["Ca", 0.4616, 0.1879, 0.4228], ["Hf", 0.215, 0.2505, 0.2121], ["O", 0.7137, 0.7954, 0.0287], ["Hf", 0.3691, 0.8978, 0.5542], ["Hf", 0.2668, 0.9738, 0.1145], ["O", 0.4117, 0.3337, 0.8281], ["O", 0.4125, 0.0389, 0.0099], ["Hf", 0.1484, 0.1382, 0.4859], ["O", 0.9899, 0.2449, 0.5462], ["O", 0.3464, 0.1083, 0.2349], ["Hf", 0.9233, 0.8606, 0.5747], ["O", 0.9002, 0.3385, 0.155], ["O", 0.6396, 0.5459, 0.9017], ["O", 0.1076, 0.3524, 0.7999], ["Hf", 0.9923, 0.2321, 0.7344], ["O", 0.34, 0.7927, 0.1244], ["O", 0.86, 0.8791, 0.2342], ["Hf", 0.864, 0.9614, 0.8499], ["Hf", 0.4161, 0.1432, 0.7834], ["O", 0.5291, 0.3064, 0.2446], ["O", 0.3218, 0.4819, 0.621], ["O", 0.8681, 0.4282, 0.6353], ["O", 0.6832, 0.454, 0.1466], ["O", 0.9761, 0.7361, 0.4543], ["O", 0.9453, 0.4615, 0.3941], ["Hf", 0.4735, 0.7477, 0.2564], ["O", 0.1711, 0.5966, 0.4764], ["Hf", 0.9857, 0.7739, 0.141], ["O", 0.6578, 0.3496, 0.7521], ["Hf", 0.7445, 0.5209, 0.7505], ["O", 0.2635, 0.275, 0.4123], ["Ca", 0.5005, 0.4419, 0.0104], ["Hf", 0.9837, 0.206, 0.0401], ["Hf", 0.7095, 0.2128, 0.862], ["Hf", 0.9688, 0.5709, 0.5431], ["O", 0.1125, 0.3432, 0.0641], ["Hf", 0.8208, 0.3097, 0.4887], ["O", 0.7746, 0.8919, 0.7009], ["O", 0.8335, 0.1913, 0.3473], ["Hf", 0.2928, 0.4614, 0.4202], ["Hf", 0.2425, 0.349, 0.9203], ["Hf", 0.6871, 0.0419, 0.6094], ["Hf", 0.4865, 0.399, 0.6511], ["O", 0.3362, 0.9819, 0.7259], ["O", 0.6069, 0.2575, 0.0042], ["O", 0.8882, 0.0887, 0.1412], ["O", 0.6458, 0.1111, 0.1927], ["O", 0.8298, 0.1205, 0.7268], ["O", 0.4159, 0.7316, 0.6245], ["O", 0.431, 0.2202, 0.6241], ["O", 0.593, 0.0939, 0.7706], ["O", 0.6009, 0.5483, 0.646], ["O", 0.0651, 0.6044, 0.6949], ["Hf", 0.4839, 0.166, 0.117], ["Hf", 0.1711, 0.9965, 0.8119], ["O", 0.1461, 0.1162, 0.0944], ["O", 0.8846, 0.6156, 0.1449], ["Hf", 0.9301, 0.0383, 0.3205], ["O", 0.1707, 0.4244, 0.2734], ["O", 0.5492, 0.9437, 0.5418], ["O", 0.2216, 0.7206, 0.8162], ["O", 0.3096, 0.5224, 0.9618], ["O", 0.0861, 0.6603, 0.2538], ["O", 0.5459, 0.6234, 0.1356], ["O", 0.0086, 0.0852, 0.8809], ["O", 0.386, 0.5537, 0.2975], ["O", 0.5929, 0.6604, 0.375], ["O", 0.7438, 0.0396, 0.9573], ["O", 0.6775, 0.2051, 0.5342], ["O", 0.078, 0.1556, 0.3149], ["O", 0.0904, 0.6601, 0.012], ["O", 0.3472, 0.2951, 0.0775], ["O", 0.195, 0.814, 0.5697], ["O", 0.2481, 0.1574, 0.8662], ["Hf", 0.5669, 0.4922, 0.3021], ["Hf", 0.7202, 0.6173, 0.0466], ["O", 0.9439, 0.8404, 0.967], ["O", 0.1156, 0.8908, 0.2254], ["O", 0.3385, 0.8115, 0.3781], ["O", 0.8165, 0.9757, 0.4797], ["Hf", 0.0037, 0.484, 0.2239], ["O", 0.3015, 0.0473, 0.4778], ["Hf", 0.2646, 0.6936, 0.989], ["Hf", 0.1504, 0.7839, 0.3839], ["Hf", 0.2529, 0.6528, 0.6477], ["Ca", 0.6207, 0.731, 0.5626], ["O", 0.716, 0.3952, 0.3678], ["O", 0.0486, 0.963, 0.4553], ["O", 0.1124, 0.103, 0.6679], ["O", 0.0137, 0.8713, 0.7438], ["Hf", 0.7197, 0.9466, 0.1279], ["O", 0.5754, 0.8868, 0.2205], ["O", 0.1966, 0.8958, 0.9642], ["Hf", 0.0145, 0.7013, 0.8464], ["Hf", 0.729, 0.2824, 0.2128], ["O", 0.8303, 0.672, 0.6178]]}, "structure_after_r2scan": {"lattice_angstrom": [[11.101, -0.242, 0.227], [-0.242, 10.731, 0.188], [0.227, 0.188, 10.949]], "sites_fractional": [["O", 0.4769, 0.4096, 0.4594], ["O", 0.8622, 0.603, 0.8785], ["O", 0.877, 0.2824, 0.8951], ["Ca", 0.4615, 0.1875, 0.4282], ["Hf", 0.2152, 0.2531, 0.2116], ["O", 0.7387, 0.8179, 0.0067], ["Hf", 0.366, 0.8992, 0.5616], ["Hf", 0.2623, 0.9786, 0.1098], ["O", 0.4118, 0.3336, 0.8268], ["O", 0.414, 0.0517, 0.9981], ["Hf", 0.1452, 0.134, 0.488], ["O", 0.9914, 0.2444, 0.5425], ["O", 0.3406, 0.1031, 0.2308], ["Hf", 0.9143, 0.8513, 0.5832], ["O", 0.9011, 0.3444, 0.1458], ["O", 0.6394, 0.5631, 0.8952], ["O", 0.1059, 0.3434, 0.8136], ["Hf", 0.9862, 0.233, 0.7329], ["O", 0.3356, 0.7934, 0.1241], ["O", 0.8585, 0.8763, 0.2387], ["Hf", 0.8481, 0.9388, 0.8659], ["Hf", 0.416, 0.132, 0.7985], ["O", 0.5279, 0.3081, 0.2426], ["O", 0.3179, 0.473, 0.6188], ["O", 0.8696, 0.4217, 0.635], ["O", 0.6868, 0.4603, 0.1384], ["O", 0.9812, 0.7372, 0.4563], ["O", 0.948, 0.4618, 0.3868], ["Hf", 0.4673, 0.747, 0.2501], ["O", 0.1698, 0.5896, 0.4777], ["Hf", 0.9874, 0.7782, 0.148], ["O", 0.655, 0.351, 0.7511], ["Hf", 0.7412, 0.5244, 0.7444], ["O", 0.2673, 0.273, 0.4076], ["Ca", 0.5007, 0.4507, 0.0067], ["Hf", 0.985, 0.2106, 0.0333], ["Hf", 0.7095, 0.2114, 0.8602], ["Hf", 0.9752, 0.5663, 0.538], ["O", 0.1159, 0.3511, 0.0706], ["Hf", 0.8285, 0.3119, 0.4811], ["O", 0.7652, 0.8802, 0.7128], ["O", 0.835, 0.1908, 0.3449], ["Hf", 0.2947, 0.4598, 0.4193], ["Hf", 0.2468, 0.3462, 0.92], ["Hf", 0.686, 0.0383, 0.6184], ["Hf", 0.4837, 0.3967, 0.6505], ["O", 0.328, 0.9774, 0.7316], ["O", 0.6028, 0.2637, 0.9968], ["O", 0.8924, 0.0879, 0.1441], ["O", 0.649, 0.1184, 0.1913], ["O", 0.8286, 0.1139, 0.7305], ["O", 0.4096, 0.7267, 0.6258], ["O", 0.4401, 0.2121, 0.6312], ["O", 0.5919, 0.0845, 0.7786], ["O", 0.6001, 0.5501, 0.6431], ["O", 0.0578, 0.599, 0.6961], ["Hf", 0.487, 0.1687, 0.1194], ["Hf", 0.1569, 0.9963, 0.8145], ["O", 0.1455, 0.1208, 0.09], ["O", 0.8835, 0.6206, 0.1481], ["Hf", 0.9292, 0.0371, 0.3268], ["O", 0.1738, 0.428, 0.2748], ["O", 0.5458, 0.9479, 0.5441], ["O", 0.2147, 0.7156, 0.8161], ["O", 0.3152, 0.5261, 0.9526], ["O", 0.0898, 0.6643, 0.2552], ["O", 0.5574, 0.6351, 0.1282], ["O", 0.9993, 0.08, 0.8849], ["O", 0.3915, 0.5526, 0.2887], ["O", 0.5882, 0.6674, 0.3692], ["O", 0.7473, 0.0508, 0.9652], ["O", 0.6847, 0.204, 0.5395], ["O", 0.0773, 0.158, 0.3161], ["O", 0.0919, 0.641, 0.0211], ["O", 0.3502, 0.2974, 0.0755], ["O", 0.1941, 0.8082, 0.5711], ["O", 0.2436, 0.1535, 0.8675], ["Hf", 0.5722, 0.4961, 0.2991], ["Hf", 0.7293, 0.6255, 0.0365], ["O", 0.9625, 0.8328, 0.9706], ["O", 0.1165, 0.9006, 0.232], ["O", 0.3414, 0.8106, 0.379], ["O", 0.8123, 0.9668, 0.4859], ["Hf", 0.017, 0.4871, 0.2098], ["O", 0.2966, 0.0445, 0.4791], ["Hf", 0.2625, 0.6941, 0.9887], ["Hf", 0.1554, 0.7874, 0.3852], ["Hf", 0.2463, 0.6427, 0.6493], ["Ca", 0.6128, 0.7353, 0.5543], ["O", 0.7161, 0.3971, 0.3651], ["O", 0.044, 0.9656, 0.4646], ["O", 0.1136, 0.1109, 0.6715], ["O", 0.0036, 0.866, 0.7464], ["Hf", 0.7264, 0.9562, 0.1329], ["O", 0.5712, 0.8927, 0.2058], ["O", 0.198, 0.8901, 0.9652], ["Hf", 0.0205, 0.6917, 0.8536], ["Hf", 0.7326, 0.2904, 0.2127], ["O", 0.8299, 0.6664, 0.6153]]}, "run_times": ["r²SCAN and HSE06 on the channel's crystal in our DFT code (8 atoms): 8 s on 16 vCPUs (Intel Xeon).", "melt, quench and vibrations of the glass with PET-MAD, 6 runs (99 atoms): 1,165 to 2,119 s each on 4 vCPUs (AMD EPYC, Intel Xeon).", "r²SCAN relaxation of the glass in our DFT code, 6 runs (99 atoms): 106 to 568 s each on 16 vCPUs (AMD EPYC, Intel Xeon).", "levels of the glass in our DFT code, once with HSE06 and twice with dielectric-dependent PBE0, 6 runs (99 atoms): 459 to 1,024 s each on 16 vCPUs (AMD EPYC, Intel Xeon).", "melt and quench of the insulator on the channel with PET-MAD, 10 runs (273 atoms): 563 to 1,640 s each on 16 vCPUs (AMD EPYC, Intel Xeon).", "r²SCAN relaxation of the stack in our DFT code, 10 runs (369 atoms): 246 to 694 s each on 16 vCPUs (AMD EPYC, Intel Xeon)."]}